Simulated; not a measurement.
{"formula": "C18H15BrO3", "space_group": "P-1", "property": "electric field gradients and quadrupole couplings", "method": {"name": "r²SCAN+rVV10", "program": "dft", "known_error": "In our tests on 74 crystals, 83 quadrupole couplings of various elements lay typically 10% from the measured ones, and within 25% four times in five, though small ones can be far off."}, "notes": ["The gradients are for atoms at rest. Vzz is the tensor's principal value of largest size. A coupling is the size of eQVzz/h, for the isotope's tabulated quadrupole moment Q (Stone, IAEA, INDC(NDS)-0833, 2021). A site's number counts its element's sites in the structure's order.", "Our tests had no ²H. Where water or a CH₃, NH₃ or NH₄ group turns, a measured coupling is an average, and can be far smaller.", "The remaining notes are on the crystal's structure and ground state.", "In a crystal of molecules, the gap in r²SCAN+rVV10 was typically 35 to 45% narrower than by G₀W₀ in our tests."], "caution": "Some of these results are doubtful; see the notes after them.", "structure": {"cell": {"a": 5.99, "b": 8.402, "c": 14.598, "alpha": 91.44, "beta": 90.39, "gamma": 104.66}, "sites": [["C", "2i", 0.0063, 0.2458, 0.1266], ["C", "2i", 0.0264, 0.7826, 0.4439], ["C", "2i", 0.0747, 0.267, 0.3997], ["C", "2i", 0.0827, 0.6193, 0.8881], ["C", "2i", 0.0449, 0.5388, 0.1367], ["C", "2i", 0.116, 0.2047, 0.4832], ["C", "2i", 0.0935, 0.8424, 0.2849], ["C", "2i", 0.1059, 0.6568, 0.6111], ["C", "2i", 0.2088, 0.7085, 0.453], ["C", "2i", 0.2254, 0.2706, 0.1655], ["C", "2i", 0.2464, 0.6443, 0.5377], ["C", "2i", 0.2643, 0.5647, 0.1768], ["C", "2i", 0.3224, 0.7976, 0.2914], ["C", "2i", 0.3522, 0.695, 0.3741], ["C", "2i", 0.3526, 0.4282, 0.1904], ["C", "2i", 0.4116, 0.7365, 0.2025], ["C", "2i", 0.4034, 0.1958, 0.9508], ["C", "2i", 0.4417, 0.8522, 0.1214], ["H", "2i", -0.0265, 0.6423, 0.1235], ["H", "2i", 0.0923, 0.8777, 0.8921], ["H", "2i", 0.1343, 0.6073, 0.6768], ["H", "2i", 0.1842, 0.2571, 0.3423], ["H", "2i", 0.252, 0.6363, 0.9194], ["H", "2i", 0.2562, 0.1466, 0.4931], ["H", "2i", 0.2272, 0.177, 0.9246], ["H", "2i", 0.2965, 0.1662, 0.1769], ["H", "2i", 0.2739, 0.8514, 0.0916], ["H", "2i", 0.3853, 0.5839, 0.5444], ["H", "2i", 0.3969, 0.1222, 1.0117], ["H", "2i", 0.4172, 0.2766, 0.7784], ["H", "2i", 0.4812, 0.0218, 0.8537], ["H", "2i", 0.4648, 0.3252, 0.9725], ["H", "2i", 0.5225, 0.4465, 0.2215], ["O", "2i", 0.0288, 0.157, 0.6372], ["O", "2i", 0.017, 0.8843, 0.2158], ["O", "2i", 0.4929, 0.6132, 0.3729], ["Br", "2i", 0.4722, 0.9814, 0.6664]], "relaxed_in": "r²SCAN+rVV10", "starting_structure": "a measured one from the Crystallography Open Database"}, "values": {"sites": {"C1": {"Vzz_1e21_V_per_m2": 3.08, "asymmetry": 0.13}, "C2": {"Vzz_1e21_V_per_m2": -4.01, "asymmetry": 0.36}, "C3": {"Vzz_1e21_V_per_m2": 3.77, "asymmetry": 0.07}, "C4": {"Vzz_1e21_V_per_m2": 3.05, "asymmetry": 0.13}, "C5": {"Vzz_1e21_V_per_m2": 2.93, "asymmetry": 0.08}, "C6": {"Vzz_1e21_V_per_m2": 2.44, "asymmetry": 0.32}, "C7": {"Vzz_1e21_V_per_m2": -3.51, "asymmetry": 0.67}, "C8": {"Vzz_1e21_V_per_m2": 2.77, "asymmetry": 0.08}, "C9": {"Vzz_1e21_V_per_m2": 1.49, "asymmetry": 0.45}, "C10": {"Vzz_1e21_V_per_m2": 3.06, "asymmetry": 0.11}, "C11": {"Vzz_1e21_V_per_m2": 3.64, "asymmetry": 0.25}, "C12": {"Vzz_1e21_V_per_m2": 2.51, "asymmetry": 0.6}, "C13": {"Vzz_1e21_V_per_m2": 4.11, "asymmetry": 0.3}, "C14": {"Vzz_1e21_V_per_m2": 4.26, "asymmetry": 0.21}, "C15": {"Vzz_1e21_V_per_m2": 2.87, "asymmetry": 0.2}, "C16": {"Vzz_1e21_V_per_m2": 1.54, "asymmetry": 0.9}, "C17": {"Vzz_1e21_V_per_m2": 0.55, "asymmetry": 0.43}, "C18": {"Vzz_1e21_V_per_m2": 1.02, "asymmetry": 0.64}, "H1": {"Vzz_1e21_V_per_m2": 2.88, "asymmetry": 0.06, "isotope": "2H", "quadrupole_coupling_size_MHz": 0.199, "highest_NQR_line_MHz": 0.152}, "H2": {"Vzz_1e21_V_per_m2": 2.9, "asymmetry": 0.06, "isotope": "2H", "quadrupole_coupling_size_MHz": 0.2, "highest_NQR_line_MHz": 0.153}, "H3": {"Vzz_1e21_V_per_m2": 2.86, "asymmetry": 0.05, "isotope": "2H", "quadrupole_coupling_size_MHz": 0.197, "highest_NQR_line_MHz": 0.151}, "H4": {"Vzz_1e21_V_per_m2": 2.85, "asymmetry": 0.05, "isotope": "2H", "quadrupole_coupling_size_MHz": 0.197, "highest_NQR_line_MHz": 0.15}, "H5": {"Vzz_1e21_V_per_m2": 2.88, "asymmetry": 0.06, "isotope": "2H", "quadrupole_coupling_size_MHz": 0.199, "highest_NQR_line_MHz": 0.153}, "H6": {"Vzz_1e21_V_per_m2": 2.87, "asymmetry": 0.06, "isotope": "2H", "quadrupole_coupling_size_MHz": 0.198, "highest_NQR_line_MHz": 0.151}, "H7": {"Vzz_1e21_V_per_m2": 2.79, "asymmetry": 0.01, "isotope": "2H", "quadrupole_coupling_size_MHz": 0.193, "highest_NQR_line_MHz": 0.145}, "H8": {"Vzz_1e21_V_per_m2": 2.89, "asymmetry": 0.05, "isotope": "2H", "quadrupole_coupling_size_MHz": 0.199, "highest_NQR_line_MHz": 0.152}, "H9": {"Vzz_1e21_V_per_m2": 2.77, "asymmetry": 0.03, "isotope": "2H", "quadrupole_coupling_size_MHz": 0.191, "highest_NQR_line_MHz": 0.145}, "H10": {"Vzz_1e21_V_per_m2": 2.76, "asymmetry": 0.04, "isotope": "2H", "quadrupole_coupling_size_MHz": 0.191, "highest_NQR_line_MHz": 0.145}, "H11": {"Vzz_1e21_V_per_m2": 2.84, "asymmetry": 0.02, "isotope": "2H", "quadrupole_coupling_size_MHz": 0.196, "highest_NQR_line_MHz": 0.148}, "H12": {"Vzz_1e21_V_per_m2": 2.62, "asymmetry": 0.03, "isotope": "2H", "quadrupole_coupling_size_MHz": 0.181, "highest_NQR_line_MHz": 0.137}, "H13": {"Vzz_1e21_V_per_m2": 2.73, "asymmetry": 0.03, "isotope": "2H", "quadrupole_coupling_size_MHz": 0.189, "highest_NQR_line_MHz": 0.143}, "H14": {"Vzz_1e21_V_per_m2": 2.79, "asymmetry": 0.01, "isotope": "2H", "quadrupole_coupling_size_MHz": 0.193, "highest_NQR_line_MHz": 0.145}, "H15": {"Vzz_1e21_V_per_m2": 2.88, "asymmetry": 0.07, "isotope": "2H", "quadrupole_coupling_size_MHz": 0.199, "highest_NQR_line_MHz": 0.153}, "O1": {"Vzz_1e21_V_per_m2": 15.7, "asymmetry": 0.19, "isotope": "17O", "quadrupole_coupling_size_MHz": 9.74, "highest_NQR_line_MHz": 2.9}, "O2": {"Vzz_1e21_V_per_m2": -15.4, "asymmetry": 0.11, "isotope": "17O", "quadrupole_coupling_size_MHz": 9.55, "highest_NQR_line_MHz": 2.86}, "O3": {"Vzz_1e21_V_per_m2": -17.3, "asymmetry": 0.24, "isotope": "17O", "quadrupole_coupling_size_MHz": 10.7, "highest_NQR_line_MHz": 3.18}, "Br": {"Vzz_1e21_V_per_m2": 81.2, "asymmetry": 0.03, "Vzz_axis": "towards a neighbouring C", "isotope": "79Br", "quadrupole_coupling_size_MHz": 606, "highest_NQR_line_MHz": 303}}}, "ground_state": {"method": "r²SCAN+rVV10", "program": "dft", "energy_above_hull_meV_per_atom": 208, "magnetic_order": "none"}, "notes_on_the_results": {"notes": ["By Löwdin's projections, Br's p orbital along the axis of Vzz holds 1.17 electrons, and the two across it 1.94 each on average. These counts move charge from anions to cations, so they compare only between sites with like neighbours, and to about 0.03 electron. In our tests such counts followed large changes of a gradient, but not always those of about 10%.", "Where the asymmetry is near 1, Vzz's sign and axis say little.", "The remaining notes are on the crystal's structure and ground state.", "Its volume ends 8% smaller than in the measured structure from which it began. The calculation leaves out thermal and zero-point expansion."]}, "run_times": {"this_property": ["r²SCAN+rVV10 single point with electric field gradients (74 atoms, 64 k-points): 31 s on 16 vCPUs (Intel Xeon).", "r²SCAN+rVV10 single point (74 atoms, 64 k-points): 50 s on 16 vCPUs (Intel Xeon).", "Together these used 22 vCPU-minutes."]}}